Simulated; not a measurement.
{"formula": "RbAgAl2Cl8", "space_group": "P-3", "property": "spin–orbit splittings at the band edges", "method": {"name": "r²SCAN with spin–orbit coupling", "program": "dft", "known_error": "In our tests on 11 semiconductors with no atom heavier than tellurium, r²SCAN's split-off energies were typically 5% under the measured ones (in Carrier and Wei, arXiv:cond-mat/0403409), while its gaps are usually too narrow, and its spin splittings have had only one test against measurement (Sakano et al., arXiv:1205.3005)."}, "notes": ["The bands, and so the gap, were made self-consistent with spin–orbit coupling, with no atom moved.", "The crystal has an inversion, which with time reversal keeps every level twofold, so no band's spins are split.", "The remaining notes are on the crystal's structure and ground state.", "r²SCAN+rVV10 puts Cu's and Ag's filled d levels too high, so such a compound's gap is typically 1 to 2 eV too narrow, and can close."], "structure": {"cell": {"a": 6.304, "c": 9.164}, "sites": [["Rb", "1a", 0, 0, 0], ["Ag", "1b", 0, 0, 0.5], ["Al", "2d", "1/3", "2/3", 0.2473], ["Cl", "2d", "1/3", "2/3", 0.0133], ["Cl", "6g", 0.0057, 0.3451, 0.3184]], "relaxed_in": "r²SCAN+rVV10", "starting_structure": "a calculated one from the Alexandria database"}, "values": {"r²SCAN_gap_without_the_coupling_eV": 4.38, "r²SCAN_gap_with_the_coupling_eV": 4.35, "valence_top_at": "M", "conduction_bottom_at": "Γ", "valence_spin_splitting_meV": 0, "valence_spin_splitting_coefficient_α_eV_Å": 0, "conduction_spin_splitting_meV": 0, "conduction_spin_splitting_coefficient_α_eV_Å": 0}, "ground_state": {"method": "r²SCAN+rVV10", "program": "dft", "energy_above_hull_meV_per_atom": 0, "magnetic_order": "none"}, "notes_on_the_results": {"notes": ["Without the coupling, neither edge is a threefold level that lies clear of the other bands, so no split-off energy is given."]}, "run_times": {"this_property": ["r²SCAN single point, 2 runs (12 atoms): 6 s (36 k-points) and 14 s (150 k-points) on 4 vCPUs (Intel Xeon).", "r²SCAN single point with band energies, 2 runs (12 atoms, 36 k-points): 10 s (bands at 10 k-points) and 18 s (bands at 39 k-points) on 4 vCPUs (Intel Xeon).", "r²SCAN+SOC single point with band energies (12 atoms, 36 k-points, with a search for the band edges over many further k-points): 8 s on 16 vCPUs (Intel Xeon).", "Together these used 5.3 vCPU-minutes."]}}